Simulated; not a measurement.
{"property": "capture of carriers at a defect's level", "host": "wurtzite AlN", "formula": "AlN", "space_group": "P6_3mc", "defect": "Be on a site of Al next to Zr on a site of Al", "symbol": "Be_Al–Zr_Al", "level": "(0/-1)", "series": ["Capture at the levels of Be_Al–Zr_Al in wurtzite AlN", "Capture at the (0/-1) level of Be_Al in wurtzite AlN, alone and with a neighbouring defect", "Capture at the (0/-1) level of Zr_Al in wurtzite AlN, alone and with a neighbouring defect"], "method": "Every value is calculated by DFT, and not measured, in our plane-wave PAW DFT code. Each is under its method's name: the screened hybrid HSE06; DD-r²SCAN, which is r²SCAN with a share of 1/ε∞ = 0.236 of unscreened exact exchange; the middle-range hybrid HISS; or plain r²SCAN, whose gap is too narrow. The cell has 160 sites, on r²SCAN's lattice, with one mean-value k-point and smooth cutoffs centred on 480 eV (HSE06 and HISS) and 510 eV (DD-r²SCAN and r²SCAN). Each charge's start came from a search of many sites, shapes and spins in r²SCAN and HSE06, on an earlier build. HSE06 relaxed those starts. To find two states that a downhill path joins, one charge's structure is then given the other charge and relaxed. Each method relaxed both states at those spins, and followed each along the line through the minima, with closed shells kept unpolarised. Lower electronic states were searched for at both minima's structures, and not at the other points. The points take a looser SCF tolerance than the default, which moved a test's energy by under 0.2 meV. Where the carrier leaves its orbital on the defect, the difference of the two curves is extended as a straight line. Levels have Kumagai and Oba's correction (Phys. Rev. B 89, 195205), and count from that method's own band edges. The ions beyond the cell are added, as a second vibration that a point charge displaces, to the relaxation energies, Huang–Rhys factors, light, barriers and cross-sections. Cross-sections follow Alkauskas, Yan and Van de Walle (Phys. Rev. B 90, 075202), on each method's anharmonic curves. All take HSE06's electron–phonon coupling with the bands within 26 meV of the edge, uncorrected for the cell's charge, and a point charge's Sommerfeld factor at HSE06's harmonic mean mass. That analysis is by our own code. There is no spin–orbit coupling, dispersion term, vibrational entropy or narrowing of the gap by vibrations.", "lab_check": {"result": "This kind missed most of the marks that were set before it was compared with measurements. Only its levels passed. The figures are HSE06's, mostly for Si, Ge and GaN, and no gate oxide or silicon nitride was checked.", "levels": "Passed in HSE06 and DD-r²SCAN, and missed in the other two. 55 of 57 were found, and missed by 0.13 eV on average (10% of the gap), and by up to 0.67. DD-r²SCAN's missed by 0.13, HISS's by 0.18 and r²SCAN's by 0.28. Differences within a host missed by 0.14 eV, which is 90% of their mean size, though those over 0.2 eV had the right sign in 93% of pairs. The only three in oxides (Ga₂O₃ and ZnO) were all about 0.4 eV too shallow (34 to 71% of their depth). HSE06's gaps of GaN and AlN are 8% too narrow, and the other hybrids' 5 to 16% too wide. Oxides' gaps may be further off.", "relaxation_energies": "Missed. 20 were too large by 0.17 eV on average (53% of the measured mean), as an offset and not a factor, and the other hybrids' were larger still. In GaN about 0.07 eV of that comes from how the measured ones are defined. Changes within a host were good to 28%, and those over 0.1 eV had the right sign in 96% of pairs. Ten phonon energies were 37% too low, largely as they leave out the ions beyond the cell.", "light": "Missed. All 16 energies were too low, by 0.45 eV on average (17%; DD-r²SCAN's missed by 12% and HISS's by 11%) and by up to 1.3 in ZnO, though changes over 0.2 eV within a host all had the right sign. Ten widths in GaN were within 11% on average, but their order was unreliable.", "cross_sections": "Missed badly. 30 of 44 got a value. The 16 that release under three times their relaxation energy were off by a median factor of 10, and by up to 10⁵. The other 14 were off by a median factor of about 6,000, and by up to 10¹⁰ or more, nearly all too low, as were all 7 at attractive centres.", "barriers": "Missed. The cross-sections' own had a value for only 11, which missed by 0.02 eV on average, or as much as their size. Of the 16 classical barriers on the curves, 8 were under 0.1 eV, and the rest were 0.12 to 2.3 eV. So a high barrier or a small cross-section here doesn't show that the real capture is slow."}, "known_error": "A random sample, of 69 levels of 25 defects, was repeated in HSE06 in a cell about twice as large, at one k-point. In gaps over 2 eV the levels moved by 0.3% of the gap on average, the relaxation energies by 1.5% of their mean and the barriers by 5% of theirs. In narrower gaps those were 1.3%, 7% and 27%, the last mostly in a few cases. Cross-sections typically moved under twofold, but at worst by over 10⁵ (in Ge). By the later, fuller set of those repeats, about one in nine distances between the minima, and one in seven Huang–Rhys factors, moved by 10% or more. Searching 26 crossings in all coordinates changed their barriers by about 20% of their mean, and lowered 5 by over 0.1 eV. In a small cell, VASP's HSE06 repeated 172 sums of the two relaxation energies to 0.3% of their mean in the wider gaps, and to 0.5% in the narrower. In one more it ended in another electronic state, and was 55% higher. A barrier that rests on an extended curve is rough. Searching 61 defects again, with three times the random moves, found a lower state at 7 of their 183 stable charges (4%).", "definitions": "Q is the mass-weighted distance along the straight line from the higher charge's minimum (x = 0) to the lower's (x = 1). A charge's relaxation energy is its energy at the other's structure above its own minimum. Its phonon energy is from the cell's curvature along Q about that minimum, and its Huang–Rhys factor counts the phonons in its relaxation. A barrier on the curves is the least classical energy at which the two states meet, with the carrier at its band's edge. Tunnelling or a crossing off the line can make a real activation energy far lower, and a repulsive centre's field adds to it. Marcus's is (released − λ)²/4λ, for the mean relaxation energy λ, where the two are within twofold. A capture is inverted if it releases more than the final charge's relaxation energy. Light's energies are vertical ones, between the level and that band's edge. They're given where they lie in the gap and both charges keep the carrier on the defect, and don't show that it glows. A width is at half height, for a Gaussian. It takes one vibration along the line for all those in the cell, and so is narrower than they would give wherever soft and stiff ones both take part. A cross-section is for direct capture by many phonons alone, into one final structure, and is the coefficient over √(3kT/m), with the density-of-states mass. It leaves out capture through excited or hydrogen-like states, other vibrations, Auger capture and light, so a real one can be far larger. The carrier is taken to be in its band, though many oxides trap holes by themselves. A host's atom between the sites, with an empty site beside it, has sometimes just swung aside by about 1 Å, with its bonds whole. A small v is a vacancy.", "band_gap_eV": {"HSE06": 5.59, "DD-r²SCAN": 6.65, "HISS": 6.62, "r²SCAN": 4.91}, "level_above_valence_band_eV": {"HSE06": 5.0, "DD-r²SCAN": 5.52, "HISS": 5.48, "r²SCAN": 4.49}, "distance_between_the_minima_u½Å": {"HSE06": 1.81, "DD-r²SCAN": 1.86, "HISS": 1.82, "r²SCAN": 1.82}, "longest_move_of_an_atom_Å": {"HSE06": 0.16, "DD-r²SCAN": 0.17, "HISS": 0.16, "r²SCAN": 0.16}, "part_of_each_relaxation_energy_from_ions_beyond_the_cell_eV": 0.2, "states": [{"charge": 0, "net_spin_μB": 0, "structure_in_HSE06": "One Be lies on a 4-fold site of Al, with 4 N at 1.78 to 1.92 Å. One Zr lies on a 4-fold site of Al, with 5 N at 2.00 to 2.74 Å. Those two atoms are 2.96 Å apart.", "relaxation_energy_eV": {"HSE06": 0.76, "DD-r²SCAN": 0.81, "HISS": 0.83, "r²SCAN": 0.74}, "phonon_energy_meV": {"HSE06": 40, "DD-r²SCAN": 41, "HISS": 42, "r²SCAN": 39}, "Huang_Rhys_factor": {"HSE06": 16.0, "DD-r²SCAN": 17.0, "HISS": 17.0, "r²SCAN": 16.0}}, {"charge": -1, "net_spin_μB": 1, "structure_in_HSE06": "One Be lies on a 4-fold site of Al, with 4 N at 1.77 to 1.99 Å. One Zr lies 0.36 Å from a 4-fold site of Al, with 5 N at 2.00 to 2.59 Å. Those two atoms are 2.82 Å apart.", "relaxation_energy_eV": {"HSE06": 0.75, "DD-r²SCAN": 0.81, "HISS": 0.83, "r²SCAN": 0.72}, "phonon_energy_meV": {"HSE06": 37, "DD-r²SCAN": 38, "HISS": 39, "r²SCAN": 36}, "Huang_Rhys_factor": {"HSE06": 17.0, "DD-r²SCAN": 18.0, "HISS": 18.0, "r²SCAN": 16.0}}], "electron_capture": {"reaction": "Be_Al–Zr_Al(0) + e⁻ → Be_Al–Zr_Al(-1)", "centre": "neutral", "energy_released_eV": {"HSE06": 0.59, "DD-r²SCAN": 1.13, "HISS": 1.14, "r²SCAN": 0.42}, "barrier_rests_on_an_extended_curve_in": "DD-r²SCAN and HISS", "barrier_on_the_curves_eV": {"HSE06": 0.01, "DD-r²SCAN": 0.03, "HISS": 0.03, "r²SCAN": 0.03}, "Marcus's_barrier_eV": {"HSE06": 0.01, "DD-r²SCAN": 0.03, "HISS": 0.03, "r²SCAN": 0.03}, "emitted_light_eV": {"DD-r²SCAN": 0.32, "HISS": 0.31}, "absorbed_light_that_frees_the_carrier_eV": {"HSE06": 1.35, "DD-r²SCAN": 1.94, "HISS": 1.97, "r²SCAN": 1.16}, "doubts_on_the_cross_section": "The coupling along the line is very weak, as it is where symmetry forbids it, so other vibrations, or a band just past the edge, may carry the capture.", "direct_multiphonon_cross_section_at_300_K_cm²": {"HSE06": 1.2e-17, "DD-r²SCAN": 7.9e-18, "HISS": 8e-18, "r²SCAN": 4.8e-18}, "its_range_among_the_hybrids_in_decades": 0.2, "in_HSE06": {"coupling_eV_per_u½Å": 0.0019, "coupling_taken_at": "Be_Al–Zr_Al(-1)", "Sommerfeld_factor_at_300_K": 1.0, "coefficient_at_300_K_cm³_per_s": 2.5e-10, "cross_section_cm²": {"150 K": 1.8e-17, "450 K": 8.6e-18}, "its_activation_energy_near_300_K_eV": -0.02}}, "hole_capture": {"reaction": "Be_Al–Zr_Al(-1) + h⁺ → Be_Al–Zr_Al(0)", "centre": "attractive", "energy_released_eV": {"HSE06": 5.0, "DD-r²SCAN": 5.52, "HISS": 5.48, "r²SCAN": 4.49}, "barrier_on_the_curves_eV": {"HSE06": "over 2.5", "DD-r²SCAN": "over 2.5", "HISS": "over 2.5", "r²SCAN": "over 2.5"}, "Marcus's_barrier_eV": {"HSE06": "over 2.5", "DD-r²SCAN": "over 2.5", "HISS": "over 2.5", "r²SCAN": "over 2.5"}, "emitted_light_eV": {"HSE06": 4.24, "DD-r²SCAN": 4.7, "HISS": 4.65, "r²SCAN": 3.74}, "its_width_at_0_K_eV": {"HSE06": 0.48, "DD-r²SCAN": 0.5, "HISS": 0.5, "r²SCAN": 0.48}, "absorbed_light_that_frees_the_carrier_eV": {"DD-r²SCAN": 6.33, "HISS": 6.31}, "doubts_on_the_cross_section": "In HSE06 the capture releases over three times its relaxation energy, where one vibration gives far too little, and other routes usually take over. An attractive centre often captures much faster through its hydrogen-like states.", "direct_multiphonon_cross_section_at_300_K_cm²": {"HSE06": "under 1e-24", "DD-r²SCAN": "under 1e-24", "HISS": "under 1e-24", "r²SCAN": "under 1e-24"}, "in_HSE06": {"coupling_eV_per_u½Å": 0.0009, "coupling_taken_at": "Be_Al–Zr_Al(0)", "Sommerfeld_factor_at_300_K": 16.0}}, "agreement_between_methods": {"the_level_lies": {"in the gap's upper half": "HSE06, DD-r²SCAN, HISS and r²SCAN"}, "the_lower_barrier_on_the_curves_is": {"the electron's": "HSE06, DD-r²SCAN, HISS and r²SCAN"}, "the_electron's_capture_is": {"not inverted": "HSE06 and r²SCAN", "inverted": "DD-r²SCAN and HISS"}, "the_hole's_capture_is": {"inverted": "HSE06, DD-r²SCAN, HISS and r²SCAN"}, "range_of_λ_among_the_hybrids_as_percent_of_its_mean": 10}, "atoms_in_HSE06": {"orbital_that_takes_the_carrier": "By Löwdin's projections at x = 0.5 and one k-point, which can make like atoms differ, it has 70% on Zr1 (mostly d), and 2% on the half of the atoms that is furthest from the defect.", "bonds_and_near_distances_that_change_most_Å_from_0_to_-1": ["N7–Zr1 2.112 → 2.294", "N4–Zr1 2.744 → 2.588", "N5–Zr1 2.039 → 2.123", "N6–Zr1 2.043 → 2.125", "N4–Be1 1.916 → 1.993", "N3–Be1 1.840 → 1.785"], "columns": "atom | place at x = 0, in Å from the defect's middle | move to x = 1, in Å | moments at x = 0 and 1, in μB | Bader charges likewise", "nearest_atoms": ["Be1 | 0.80 -0.46 -1.15 | 0.05 -0.03 0.02 | 0.00 0.01 | 1.72 1.72", "Zr1 | -0.80 0.46 1.15 | 0.07 -0.04 -0.14 | 0.00 0.60 | 2.36 1.98", "N1 | 2.23 0.45 -1.71 | 0.01 0.00 -0.01 | 0.00 0.00 | -2.47 -2.48", "N2 | 0.72 -2.16 -1.71 | 0.01 -0.01 -0.01 | 0.00 0.00 | -2.47 -2.48", "N3 | 0.88 -0.51 0.68 | 0.09 -0.06 -0.04 | 0.00 0.00 | -2.22 -2.28", "N4 | -0.81 0.47 -1.59 | -0.02 0.01 0.02 | 0.00 0.01 | -2.44 -2.44", "N5 | -2.54 -0.51 0.71 | -0.07 -0.01 -0.01 | 0.00 0.03 | -2.27 -2.36", "N6 | -0.83 2.46 0.70 | -0.03 0.07 -0.01 | 0.00 0.03 | -2.28 -2.36", "N7 | -0.83 0.48 3.27 | 0.01 0.00 0.04 | 0.00 0.03 | -2.30 -2.39"]}, "curves_in_HSE06": {"columns": "x | Q in u½Å | the cell's energy in eV above its own minimum, of Be_Al–Zr_Al(0) | of Be_Al–Zr_Al(-1). Brackets mark a point that the curve leaves out, as one charge's electrons are changing their state there or before it, and a dash one that wasn't obtained.", "points": ["-1.85 | -3.36 | 2.626 | –", "-1.40 | -2.54 | 1.422 | –", "-0.95 | -1.73 | 0.620 | –", "-0.49 | -0.88 | 0.153 | (1.181)", "0.00 | 0.00 | 0.000 | 0.547", "0.25 | 0.45 | 0.038 | 0.307", "0.50 | 0.91 | 0.147 | 0.136", "0.75 | 1.36 | 0.323 | 0.034", "1.00 | 1.81 | 0.561 | 0.000", "1.51 | 2.74 | 1.221 | 0.137", "2.07 | 3.75 | 2.193 | 0.594", "2.65 | 4.81 | 3.447 | 1.395", "3.27 | 5.93 | 5.030 | 2.597"]}, "host_crystal": {"primitive_cell_Å": ["3.1071 0.0000 0.0000", "-1.5536 2.6908 0.0000", "0.0000 0.0000 4.9789"], "supercell_matrix": [[-4, 0, 0], [1, -2, 2], [2, 5, 0]], "nearest_image_Å": 12.4, "means_over_directions_in_r²SCAN": {"optical_permittivity": 4.24, "static_permittivity": 8.23, "mean_longitudinal_optical_phonon_meV": 113}, "masses_of_one_band_and_valley_in_HSE06": {"electron": {"density_of_states": 0.3, "harmonic_mean": 0.3}, "hole": {"density_of_states": 1.6, "harmonic_mean": 0.64}}}, "run_times": ["HSE06 relaxation and search for lower electronic states in our DFT code, 3 runs (160 atoms): 20 to 33 s each on one H100.", "HSE06 in our DFT code: both charges' relaxations, the points of both curves, and the searches for lower electronic states (160 atoms): 164 s on one H100.", "HSE06 relaxation of the perfect supercell, and band edges in the primitive cell, in our DFT code (160 atoms): 16 s on one H200.", "HSE06 electron–phonon couplings with the band edges in our DFT code (160 atoms): 91 s on one H100.", "DD-r²SCAN in our DFT code: both charges' relaxations, the points of both curves, and the searches for lower electronic states (160 atoms): 162 s on one H100.", "DD-r²SCAN relaxation of the perfect supercell, and band edges in the primitive cell, in our DFT code (160 atoms): 17 s on one H200.", "HISS in our DFT code: both charges' relaxations, the points of both curves, and the searches for lower electronic states (160 atoms): 207 s on one H100.", "HISS relaxation of the perfect supercell, and band edges in the primitive cell, in our DFT code (160 atoms): 34 s on one H200.", "r²SCAN in our DFT code: both charges' relaxations, the points of both curves, and the searches for lower electronic states (160 atoms): 559 s on 32 vCPUs (AMD EPYC 9755).", "r²SCAN relaxation of the perfect supercell, and band edges in the primitive cell, in our DFT code (160 atoms): 12 s on one H200."]}